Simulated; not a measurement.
{"formula": "GaAlAs2", "space_group": "I-42d", "property": "relaxed structure and formation energy", "method": {"name": "r²SCAN", "program": "dft", "known_error": "On compounds other than oxides and halides in our tests, it missed measured formation enthalpies by 0.06 eV per atom and volumes by 1.6% on average. Its competing phases and elements may have used one too. Put on one zero, their energies agreed within 0.13 meV per atom in nine of ten, but about one magnetic run in fifty ended in another state."}, "notes": ["A learned potential took the relaxation's first steps, and DFT finished it. No distortion of lower symmetry was looked for, except any that an order of spins or orbitals brings, so the crystal may be unstable against one.", "The hull is built from a list of measured and predicted phases of these elements, in the same method. Most of those were relaxed by a learned potential and then loosely by DFT, which in a few left the potential's cell as it was.", "The gap in r²SCAN is typically 20 to 30% too narrow, by our tests."], "values": {"formation_energy_eV_per_atom": -0.536, "energy_above_hull_meV_per_atom": 4, "cohesive_energy_eV_per_atom": 3.58, "band_gap_eV": 1.79, "gap_is_direct": true, "least_direct_gap_eV": 1.79, "density_g_per_cm3": 4.48, "volume_Å3_per_atom": 22.82, "magnetic_order": "none", "dimensions_of_bonding": 3, "is_polar": false, "nearest_neighbours_Å": {"Al–As": 2.46, "Ga–As": 2.46}, "neighbours": {"Ga": "4 As at 2.46 Å [GaAs₄ tetrahedron]", "Al": "4 As at 2.46 Å [AlAs₄ tetrahedron]", "As": "2 Al at 2.46 Å and 2 Ga at 2.46 Å"}, "lowest_mixture_of_other_formulas": [{"formula": "AlAs", "space_group": "F-43m", "share_of_atoms": 0.5, "formation_energy_eV_per_atom": -0.626, "structure_is_from": "the Materials Project"}, {"formula": "GaAs", "space_group": "F-43m", "share_of_atoms": 0.5, "formation_energy_eV_per_atom": -0.454, "structure_is_from": "the Materials Project"}], "energy_above_that_mixture_meV_per_atom": 4}, "structure": {"cell": {"a": 5.672, "c": 11.349}, "sites": [["Ga", "4a", 0, 0, 0], ["Al", "4b", 0, 0, 0.5], ["As", "8d", 0.2501, 0.25, 0.125]], "relaxed_in": "r²SCAN", "before_relaxation": {"source": "a calculated one from the Alexandria database", "space_group": "I-42d", "cell": {"a": 5.739, "c": 11.483}, "sites": [["Ga", "4a", 0, 0, 0], ["Al", "4b", 0, 0, 0.5], ["As", "8d", 0.2513, 0.25, 0.125]]}}, "notes_on_the_results": {"notes": ["Through its 4 As, Ga shares corners with 4 Ga (Ga–As–Ga 109°) and 8 Al. Through its 4 As, Al shares corners with 8 Ga and 4 Al (Al–As–Al 110°).", "The formation energy is relative to α-Ga, fcc Al and black As (not its usual form).", "Another structure of this formula, one from the Materials Project in space group R3m, lies 1 meV per atom below the crystal, which counts as a tie, and has nearly the same volume.", "No moments survive from a start with parallel spins.", "The band gap is direct, at Γ."]}, "run_times": {"relaxation_and_ground_state": ["The learned potential PET-MAD, first guess at the structure, which DFT may not use (8 atoms): 9 s on 4 vCPUs (AMD EPYC).", "r²SCAN single point, 2 runs (8 atoms): 8 s (200 k-points) and 11 s (75 k-points, spin-polarised) on 4 vCPUs (AMD EPYC).", "r²SCAN relaxation (8 atoms, 75 k-points, 5 steps): 8 s on 4 vCPUs (AMD EPYC).", "r²SCAN single point with band energies, 3 runs (8 atoms, 75 k-points): from 6 s (bands at 16 k-points) to 9 s (bands at 38 k-points) on 4 vCPUs (AMD EPYC), summing to 21 s.", "Together these used 3.8 vCPU-minutes."]}}